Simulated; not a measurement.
{"formula": "HfCuSiP", "space_group": "P4/nmm", "property": "Bader charges", "method": {"name": "r²SCAN, with Bader's analysis of the density", "program": "our DFT code", "known_error": "In our tests on over 100 crystals, our DFT code's and VASP's mean charges of an element differed by 0.01 e in the median, and by about 0.3 e at most, in perchlorates, where our DFT code's match a calculation with all the electrons."}, "notes": ["A Bader charge is not an oxidation state: in a salt it's usually smaller, and in an alloy it also counts how the atoms share the space.", "Our own script averages the atoms' charges, and gives any maximum of the density on a bond between two like atoms of a non-metal or metalloid to those atoms.", "Electrons between the atoms, as in an electride, count as an atom's unless the density has a maximum there.", "The values leave out spin–orbit coupling."], "structure": {"origin_choice": 2, "cell": {"a": 3.55, "c": 9.45}, "sites": [["Hf", "2c", 0.25, 0.25, 0.2735], ["Cu", "2a", 0.75, 0.25, 0], ["Si", "2b", 0.75, 0.25, 0.5], ["P", "2c", 0.25, 0.25, 0.8272]], "relaxed_in": "r²SCAN", "starting_structure": "a calculated one from the Alexandria database"}, "values": {"mean_charges_e": {"Hf": 1.69, "Cu": 0.17, "Si": -0.62, "P": -1.24}, "mean_basin_volumes_Å3": {"Hf": 13.0, "Cu": 11.1, "Si": 17.2, "P": 18.2}}, "ground_state": {"method": "r²SCAN", "program": "our DFT code", "energy_above_hull_meV_per_atom": 35, "magnetic_order": "none"}, "run_times": {"this_property": ["Our DFT code, r²SCAN single point with Bader charges (8 atoms, 726 k-points): 26 s on 4 vCPUs (Intel Xeon)."]}}